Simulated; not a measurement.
{"formula": "CoNiZnSn", "space_group": "F-43m", "property": "magnetocrystalline anisotropy and orbital moments", "method": {"name": "r²SCAN with spin–orbit coupling, by second variation with a local stand-in for r²SCAN's exchange–correlation kernel in the spins' response", "program": "dft", "known_error": "We haven't tested its orbital moments against measurements."}, "notes": ["Orbital moments are means over a site's atoms, within atomic spheres, in second variation, and positive where parallel to the atom's spin.", "The finest k-mesh has 729 points, with 43 empty bands and a smearing of 0.1 eV.", "The remaining notes are on the crystal's structure and ground state.", "r²SCAN puts the magnetic metals Cr, Fe and Co too low in energy beside many of their compounds, so one that has been made can seem unstable, most of all where that element is among its competing phases.", "r²SCAN can give a metal moments that are too large, or that the real one lacks, and can choose the wrong order."], "values": {"anisotropy_constant_MJ_per_m3": null, "spin_magnetisation_T": 0.31, "orbital_moments_μB": {"spins along a": {"Co": 0.058, "Ni": 0.014}}}, "structure": {"cell": {"a": 6.006}, "sites": [["Co", "4a", 0, 0, 0], ["Ni", "4b", 0.5, 0.5, 0.5], ["Zn", "4c", 0.25, 0.25, 0.25], ["Sn", "4d", 0.75, 0.75, 0.75]], "relaxed_in": "r²SCAN", "starting_structure": "a calculated one from the Alexandria database"}, "ground_state": {"method": "r²SCAN", "program": "dft", "energy_above_hull_meV_per_atom": 98, "magnetic_order": "ferromagnetic"}, "notes_on_the_results": {"notes": ["Spin–orbit coupling is added to the collinear state by second variation. In r²SCAN the spin moments within atomic spheres are Co 1.33, Ni 0.28 μB.", "The crystal and its order are cubic, so to second order in the coupling no direction is favoured. The fourth-order constant that is left isn't calculated. In a metal it is usually some hundredths of a MJ/m³, but can be much more where an atom has a large orbital moment."]}, "run_times": {"this_property": ["r²SCAN single point with force-theorem magnetic anisotropy (4 atoms, 9×9×9 k-mesh, spin-polarised): 48 s on 4 vCPUs (Intel Xeon)."]}}